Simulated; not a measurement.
{"material": "Nb₃Pt on 6H-SiC(0001)", "family": "contacts to silicon carbide", "design": {"semiconductor": "6H-SiC", "face": "(0001)", "contact": "Nb3Pt"}, "name": "Nb₃Pt on 6H-SiC(0001)", "semiconductor": "6H-SiC", "semiconductor_face": "(0001)", "contact": "Nb3Pt", "contact_structure": "relaxed from COD 1538015", "contact_space_group": "Pm-3n", "spin": "none, so any magnetic order is left out", "terminating_element": null, "segregated_element": null, "method": "Periodic cells of alternating semiconductor and contact, each with two interfaces and its own orientation of the contact, which takes the strain. The learned potential PET-MAD chose each cell's endings and arrangement. Our DFT code then relaxed all but the semiconductor's middle in r²SCAN (PAW, 480 eV). A barrier joins r²SCAN's Fermi level to the bulk's HSE06 band edges through the electrostatic potential in that middle, with spin–orbit coupling in the valence edge. It is the named face's, and the interface energy is the mean of that face's and the opposite one's. The interface energy is against the bulk semiconductor and the strained contact, whose strain energy is the learned potential's, at the chemical potentials given, which are in the middle of any range that is left free, and against the pure element for any added atoms. That with no reservoir has each cell at the potentials that favour it least, of those that the two crystals allow. A relaxation has settled once its forces are under 0.12 eV/Å and the next step promises under 0.03 eV, or once they are under 0.35 eV/Å and two steps have gained under 0.03 eV.", "check_against_measurements": {"summary": "This method failed its comparison with measurements on such contacts. Against 8 published barriers of cleanly laid or reacted contacts on bare 6H-SiC, it was 0.39 eV off (root mean square), and 0.18 eV too high on average. Seven more, on oxygen-covered 3C-SiC, were 0.71 eV too low. Over all 15, the difference between two contacts was 0.51 eV off, which is worse than the 0.41 eV of predicting none, and had the right sign in only 12 of 23 pairs that differ by 0.2 eV or more. Most compounds, and interface energies, are unchecked. The calculated gaps are 0.11 to 0.14 eV under the measured ones in Hara's thesis (Kyoto University). So these values are this method's, and aren't known to be a real contact's.", "properties": {}}, "notes": ["with one cell, the barrier is that of the arrangement found, and another search could give a different one", "on this polar face the barrier is rough, as the potential's slope in the semiconductor's middle is followed in a straight line to the face", "every interface is clean and at 0 K; the search lets the outer 3 to 4 Å of each crystal mix, which for a reactive metal can take up most or all of the contact, as that may be only 11 Å thick", "the search is short and can miss the lowest arrangement, and the barriers have no image lowering or band bending", "the k-mesh is shifted to leave out the zone's centre, so states at a band's very edge aren't sampled; a negative barrier means that the Fermi level lies in the band, and its size is rough", "VASP supplied the band edges' small steps from the k-mesh to the true extrema, and the spin–orbit shift", "the search could add or remove outer atoms, so the element that meets the contact needn't be the one that usually ends this face"], "electron_barrier_eV": 0.65, "hole_barrier_eV": 2.25, "hse06_band_gap_eV": 2.91, "interface_energy_J_per_m2": 1.56, "interface_energy_with_no_reservoir_J_per_m2": 1.94, "values_are": "means over the cells", "cells_without_a_result": 0, "barrier_standard_error_eV": 0.27, "barrier_standard_error_is": "from the 0.27 eV by which such a contact's cells usually scatter", "chemical_potentials_against_the_elements_eV": {"Si": -0.36, "C": -0.36, "Nb": -0.3, "Pt": -0.91}, "cells": [{"contact_face": "(210)", "contact_strains_percent": [6.4, 3.0], "area_angstrom2": 65.6, "formula": "C65Nb37Pt12Si73", "electron_barrier_eV": 0.65, "hole_barrier_eV": 2.25, "interface_energy_J_per_m2": 1.56, "rough_electron_barrier_at_the_opposite_face_eV": 0.83, "k_mesh": [6, 2, 1], "largest_force_eV_per_angstrom": 0.084, "relaxation_settled": true, "thickest_mixed_layer_angstrom": 1.5, "contact_atoms": 49, "contact_atoms_over_3.6_angstrom_from_the_semiconductors": 26, "structure_from_the_learned_potential": {"lattice_angstrom": [[0.0, 5.329, 0.0], [-12.307, 0.0, 0.0], [-6.257, 0.944, 35.619]], "species": ["Nb", "Pt", "Nb", "Nb", "Pt", "Nb", "Nb", "Nb", "Nb", "Pt", "Si", "Si", "Si", "Si", "Si", "Si", "Si", "Si", "Si", "C", "C", "C", "C", "C", "C", "C", "C", "Si", "Si", "Si", "Si", "Si", "Si", "Si", "Si", "C", "C", "C", "C", "C", "C", "C", "C", "Si", "Si", "Si", "Si", "Si", "Si", "Si", "Si", "C", "C", "C", "C", "C", "C", "C", "C", "Si", "Si", "Si", "Si", "Si", "Si", "Si", "Si", "C", "C", "C", "C", "C", "C", "C", "C", "Si", "Si", "Si", "Si", "Si", "Si", "Si", "Si", "C", "C", "C", "C", "C", "C", "C", "C", "Si", "Si", "Si", "Si", "Si", "Si", "Si", "Si", "C", "C", "C", "C", "C", "C", "C", "C", "Si", "Si", "Si", "Si", "Si", "Si", "Si", "Si", "C", "C", "C", "C", "C", "C", "C", "C", "Si", "Si", "Si", "Si", "Si", "Si", "Si", "Si", "C", "C", "C", "C", "C", "C", "C", "C", "Si", "Si", "Si", "Si", "Si", "Si", "Si", "Si", "Nb", "Nb", "Nb", "Nb", "Nb", "Nb", "Pt", "Nb", "C", "Pt", "Nb", "Nb", "Nb", "Pt", "Nb", "Nb", "Nb", "Pt", "Nb", "Nb", "Pt", "Nb", "Nb", "Nb", "Nb", "Pt", "Nb", "Nb", "Pt", "Nb", "Nb", "Nb", "Nb", "Pt", "Nb", "Nb", "Pt", "Nb", "Nb", "Nb"], "cartesian_positions_angstrom": [[-6.721, 1.062, -13.58], [-11.657, 1.153, -13.223], [-9.311, 5.17, -12.192], [-4.447, 0.892, -11.932], [-3.022, 3.598, -11.593], [-9.363, 2.571, -11.925], [-6.353, 3.671, -11.702], [-12.228, 3.758, -11.673], [-1.58, 0.917, -11.468], [-7.211, 0.963, -10.977], [-11.303, 0.894, -10.882], [-4.634, 4.324, -9.846], [-7.962, 4.319, -9.817], [-10.47, 4.153, -9.818], [-1.571, 4.395, -9.747], [-5.666, 2.07, -9.695], [-3.184, 1.831, -9.73], [-9.192, 1.492, -9.689], [-0.414, 2.164, -9.605], [-10.749, 4.391, -7.911], [-7.713, 4.402, -7.909], [-4.596, 4.469, -7.918], [-6.099, 1.812, -7.863], [-9.234, 1.706, -7.843], [-1.564, 4.455, -7.855], [-0.038, 1.813, -7.814], [-3.082, 1.822, -7.827], [-6.152, 0.006, -7.311], [0.003, -0.004, -7.29], [-7.675, 2.64, -7.256], [-10.772, 2.64, -7.226], [-3.088, 0.037, -7.24], [-9.231, 5.27, -7.213], [-4.599, 2.708, -7.19], [-1.566, 2.695, -7.165], [-9.232, -0.018, -5.339], [-10.765, 2.654, -5.345], [-6.158, 5.328, -5.389], [-7.692, 2.653, -5.362], [-3.082, 5.341, -5.349], [-4.614, 2.682, -5.322], [0.006, -0.006, -5.378], [-1.545, 2.673, -5.307], [-10.772, 4.432, -4.714], [0.001, 1.77, -4.714], [-7.685, 4.432, -4.723], [-9.226, 1.766, -4.715], [-4.62, 4.455, -4.713], [-6.154, 1.772, -4.723], [-1.54, 4.453, -4.712], [-3.082, 1.784, -4.699], [-10.768, 4.441, -2.831], [0.0, 1.776, -2.831], [-7.692, 4.441, -2.831], [-9.23, 1.776, -2.831], [-4.615, 4.441, -2.831], [-6.153, 1.776, -2.831], [-1.538, 4.441, -2.831], [-3.077, 1.776, -2.831], [0.0, 3.553, -2.204], [-1.538, 0.888, -2.204], [-9.23, 3.553, -2.204], [-10.768, 0.888, -2.204], [-6.153, 3.553, -2.204], [-7.692, 0.888, -2.204], [-3.077, 3.553, -2.204], [-4.615, 0.888, -2.204], [0.0, 3.553, -0.317], [-1.538, 0.888, -0.317], [-9.23, 3.553, -0.317], [-10.768, 0.888, -0.317], [-6.153, 3.553, -0.317], [-7.692, 0.888, -0.317], [-3.077, 3.553, -0.317], [-4.615, 0.888, -0.317], [-9.23, 0.0, 0.314], [-10.768, 2.664, 0.314], [-6.153, 5.329, 0.314], [-7.692, 2.664, 0.314], [-3.077, 5.329, 0.314], [-4.615, 2.664, 0.314], [0.0, 0.0, 0.314], [-1.538, 2.664, 0.314], [-9.23, 0.0, 2.206], [-10.768, 2.664, 2.206], [-6.153, 5.329, 2.206], [-7.692, 2.664, 2.206], [-3.077, 5.329, 2.206], [-4.615, 2.664, 2.206], [0.0, 0.0, 2.206], [-1.538, 2.664, 2.206], [0.0, 3.553, 2.831], [-1.538, 0.888, 2.831], [-9.23, 3.553, 2.831], [-10.768, 0.888, 2.831], [-6.153, 3.553, 2.831], [-7.692, 0.888, 2.831], [-3.077, 3.553, 2.831], [-4.615, 0.888, 2.831], [-0.004, 3.552, 4.723], [-1.541, 0.89, 4.731], [-9.227, 3.557, 4.716], [-10.77, 0.889, 4.721], [-6.148, 3.549, 4.726], [-7.688, 0.89, 4.721], [-3.08, 3.554, 4.732], [-4.614, 0.887, 4.731], [-10.77, 4.438, 5.333], [0.001, 1.777, 5.345], [-7.684, 4.441, 5.337], [-9.228, 1.782, 5.331], [-4.619, 4.442, 5.357], [-6.152, 1.773, 5.351], [-1.542, 4.442, 5.345], [-3.08, 1.778, 5.351], [-9.225, 1.781, 7.216], [-10.767, 4.432, 7.222], [-7.68, 4.44, 7.226], [-1.543, 4.445, 7.25], [-12.303, 1.776, 7.251], [-3.084, 1.785, 7.262], [-6.152, 1.773, 7.256], [-4.625, 4.448, 7.273], [-9.221, 5.328, 7.81], [-12.294, 5.319, 7.852], [-1.537, 2.669, 7.866], [-10.748, 2.66, 7.861], [-3.082, 0.009, 7.87], [-7.693, 2.668, 7.852], [-4.633, 2.67, 7.889], [-6.174, 5.334, 7.902], [-9.212, 5.321, 9.669], [-12.283, 5.307, 9.753], [-7.7, 2.668, 9.743], [-10.727, 2.648, 9.764], [-1.538, 2.679, 9.772], [-3.088, 0.031, 9.791], [-4.654, 2.689, 9.813], [-6.199, 0.012, 9.83], [-12.279, 1.755, 10.332], [-1.53, 4.479, 10.362], [-10.692, 4.44, 10.357], [-3.101, 1.811, 10.368], [-9.172, 1.709, 10.39], [-4.632, 4.483, 10.394], [-7.775, 4.407, 10.443], [-6.219, 1.802, 10.465], [-1.541, 2.725, 12.269], [-10.731, 2.531, 12.274], [-12.16, 5.214, 12.346], [-3.045, 0.119, 12.455], [-4.534, 2.807, 12.44], [-6.182, 5.28, 12.434], [-9.065, 4.869, 12.693], [-7.892, 2.286, 12.915], [-2.916, 3.69, 13.757], [-0.23, 1.814, 14.233], [-5.677, 1.821, 14.561], [-1.153, 4.599, 14.754], [-7.347, 4.686, 14.807], [-4.5, 4.581, 14.821], [-10.191, 0.74, 14.861], [-10.308, 3.408, 14.919], [-3.004, 2.021, 15.147], [-8.046, 2.052, 16.015], [-0.627, 2.062, 16.718], [-2.461, 4.662, 17.005], [-11.673, 4.701, 17.107], [-5.516, 3.328, 17.099], [-5.539, 0.646, 17.088], [-8.616, 4.675, 17.098], [-10.464, 1.995, 17.776], [-3.11, 1.985, 18.086], [-8.064, 1.999, 18.78], [-9.88, 4.644, 19.438], [-6.84, 4.657, 19.339], [-0.628, 3.326, 19.322], [-0.629, 0.651, 19.341], [-3.73, 4.675, 19.239], [-5.61, 2.0, 19.79], [-10.522, 1.974, 20.585], [-3.096, 2.027, 20.858], [-5.011, 4.698, 21.446], [-1.881, 4.656, 21.487], [-8.187, 3.305, 21.629], [-8.192, 0.636, 21.618], [-11.147, 4.628, 21.697]]}, "structure_relaxed_in_r2scan": {"lattice_angstrom": [[0.0, 5.329, 0.0], [-12.307, 0.0, 0.0], [-6.34, 0.911, 35.639]], "species": ["Nb", "Pt", "Nb", "Nb", "Pt", "Nb", "Nb", "Nb", "Nb", "Pt", "Si", "Si", "Si", "Si", "Si", "Si", "Si", "Si", "Si", "C", "C", "C", "C", "C", "C", "C", "C", "Si", "Si", "Si", "Si", "Si", "Si", "Si", "Si", "C", "C", "C", "C", "C", "C", "C", "C", "Si", "Si", "Si", "Si", "Si", "Si", "Si", "Si", "C", "C", "C", "C", "C", "C", "C", "C", "Si", "Si", "Si", "Si", "Si", "Si", "Si", "Si", "C", "C", "C", "C", "C", "C", "C", "C", "Si", "Si", "Si", "Si", "Si", "Si", "Si", "Si", "C", "C", "C", "C", "C", "C", "C", "C", "Si", "Si", "Si", "Si", "Si", "Si", "Si", "Si", "C", "C", "C", "C", "C", "C", "C", "C", "Si", "Si", "Si", "Si", "Si", "Si", "Si", "Si", "C", "C", "C", "C", "C", "C", "C", "C", "Si", "Si", "Si", "Si", "Si", "Si", "Si", "Si", "C", "C", "C", "C", "C", "C", "C", "C", "Si", "Si", "Si", "Si", "Si", "Si", "Si", "Si", "Nb", "Nb", "Nb", "Nb", "Nb", "Nb", "Pt", "Nb", "C", "Pt", "Nb", "Nb", "Nb", "Pt", "Nb", "Nb", "Nb", "Pt", "Nb", "Nb", "Pt", "Nb", "Nb", "Nb", "Nb", "Pt", "Nb", "Nb", "Pt", "Nb", "Nb", "Nb", "Nb", "Pt", "Nb", "Nb", "Pt", "Nb", "Nb", "Nb"], "cartesian_positions_angstrom": [[-6.675, 1.083, -13.633], [-11.663, 1.195, -13.236], [-9.292, 5.234, -12.302], [-4.463, 0.908, -11.96], [-3.027, 3.585, -11.596], [-9.323, 2.656, -11.837], [-6.344, 3.688, -11.715], [-12.174, 3.784, -11.639], [-1.596, 0.918, -11.465], [-7.185, 0.973, -11.004], [-11.277, 1.01, -10.918], [-4.624, 4.28, -9.85], [-7.983, 4.356, -9.824], [-10.454, 4.327, -9.793], [-1.56, 4.411, -9.759], [-5.659, 2.053, -9.69], [-3.202, 1.871, -9.73], [-9.203, 1.355, -9.691], [-0.442, 2.159, -9.605], [-10.752, 4.406, -7.883], [-7.714, 4.4, -7.906], [-4.595, 4.459, -7.925], [-6.102, 1.804, -7.861], [-9.235, 1.709, -7.848], [-1.562, 4.446, -7.864], [-0.04, 1.814, -7.819], [-3.08, 1.816, -7.824], [-6.154, -0.002, -7.315], [0.002, -0.002, -7.286], [-7.681, 2.638, -7.27], [-10.768, 2.645, -7.242], [-3.087, 0.032, -7.249], [-9.228, 5.278, -7.204], [-4.602, 2.696, -7.191], [-1.565, 2.689, -7.164], [-9.229, -0.019, -5.326], [-10.765, 2.653, -5.346], [-6.156, 5.324, -5.386], [-7.692, 2.652, -5.362], [-3.082, 5.338, -5.349], [-4.613, 2.68, -5.317], [0.002, -0.004, -5.37], [-1.546, 2.673, -5.303], [-10.771, 4.431, -4.72], [0.003, 1.771, -4.719], [-7.685, 4.429, -4.726], [-9.227, 1.766, -4.72], [-4.62, 4.452, -4.718], [-6.156, 1.771, -4.729], [-1.541, 4.452, -4.715], [-3.083, 1.782, -4.705], [-10.768, 4.441, -2.831], [0.0, 1.776, -2.831], [-7.692, 4.441, -2.831], [-9.23, 1.776, -2.831], [-4.615, 4.441, -2.831], [-6.153, 1.776, -2.831], [-1.538, 4.441, -2.831], [-3.077, 1.776, -2.831], [0.0, 3.553, -2.204], [-1.538, 0.888, -2.204], [-9.23, 3.553, -2.204], [-10.768, 0.888, -2.204], [-6.153, 3.553, -2.204], [-7.692, 0.888, -2.204], [-3.077, 3.553, -2.204], [-4.615, 0.888, -2.204], [0.0, 3.553, -0.317], [-1.538, 0.888, -0.317], [-9.23, 3.553, -0.317], [-10.768, 0.888, -0.317], [-6.153, 3.553, -0.317], [-7.692, 0.888, -0.317], [-3.077, 3.553, -0.317], [-4.615, 0.888, -0.317], [-9.23, 0.0, 0.314], [-10.768, 2.664, 0.314], [-6.153, 5.329, 0.314], [-7.692, 2.664, 0.314], [-3.077, 5.329, 0.314], [-4.615, 2.664, 0.314], [0.0, 0.0, 0.314], [-1.538, 2.664, 0.314], [-9.23, 0.0, 2.206], [-10.768, 2.664, 2.206], [-6.153, 5.329, 2.206], [-7.692, 2.664, 2.206], [-3.077, 5.329, 2.206], [-4.615, 2.664, 2.206], [0.0, 0.0, 2.206], [-1.538, 2.664, 2.206], [0.0, 3.553, 2.831], [-1.538, 0.888, 2.831], [-9.23, 3.553, 2.831], [-10.768, 0.888, 2.831], [-6.153, 3.553, 2.831], [-7.692, 0.888, 2.831], [-3.077, 3.553, 2.831], [-4.615, 0.888, 2.831], [-0.002, 3.55, 4.72], [-1.538, 0.889, 4.729], [-9.224, 3.556, 4.71], [-10.768, 0.888, 4.717], [-6.144, 3.548, 4.72], [-7.685, 0.889, 4.714], [-3.077, 3.554, 4.73], [-4.609, 0.886, 4.726], [-10.767, 4.435, 5.333], [0.004, 1.776, 5.35], [-7.678, 4.44, 5.333], [-9.225, 1.781, 5.329], [-4.616, 4.442, 5.36], [-6.147, 1.771, 5.352], [-1.537, 4.441, 5.35], [-3.076, 1.78, 5.356], [-9.22, 1.778, 7.202], [-10.762, 4.427, 7.214], [-7.673, 4.436, 7.209], [-1.535, 4.444, 7.25], [-12.297, 1.774, 7.253], [-3.078, 1.787, 7.26], [-6.146, 1.768, 7.247], [-4.619, 4.447, 7.268], [-9.213, 5.323, 7.801], [-12.283, 5.316, 7.858], [-1.53, 2.668, 7.878], [-10.738, 2.656, 7.87], [-3.077, 0.01, 7.87], [-7.686, 2.665, 7.846], [-4.631, 2.67, 7.896], [-6.171, 5.33, 7.907], [-9.201, 5.314, 9.638], [-12.266, 5.308, 9.752], [-7.691, 2.665, 9.716], [-10.708, 2.643, 9.77], [-1.532, 2.687, 9.781], [-3.079, 0.035, 9.776], [-4.65, 2.691, 9.804], [-6.193, 0.007, 9.831], [-12.268, 1.751, 10.346], [-1.522, 4.5, 10.378], [-10.655, 4.443, 10.383], [-3.101, 1.815, 10.377], [-9.14, 1.685, 10.386], [-4.622, 4.488, 10.414], [-7.783, 4.391, 10.455], [-6.222, 1.804, 10.485], [-1.507, 2.73, 12.264], [-10.722, 2.501, 12.248], [-12.14, 5.2, 12.349], [-3.015, 0.148, 12.496], [-4.502, 2.84, 12.458], [-6.169, 5.273, 12.461], [-9.007, 4.797, 12.68], [-7.912, 2.201, 12.974], [-2.9, 3.666, 13.73], [-0.272, 1.785, 14.236], [-5.698, 1.872, 14.578], [-1.168, 4.578, 14.761], [-7.36, 4.692, 14.852], [-4.478, 4.609, 14.841], [-10.23, 0.735, 14.864], [-10.333, 3.408, 14.878], [-3.03, 2.01, 15.128], [-8.071, 2.076, 16.02], [-0.622, 2.081, 16.727], [-2.491, 4.668, 17.024], [-11.63, 4.718, 17.132], [-5.541, 3.334, 17.118], [-5.56, 0.656, 17.093], [-8.651, 4.699, 17.121], [-10.47, 2.018, 17.749], [-3.164, 1.99, 18.109], [-8.098, 2.026, 18.796], [-9.907, 4.676, 19.448], [-6.868, 4.703, 19.351], [-0.692, 3.312, 19.272], [-0.696, 0.621, 19.315], [-3.742, 4.711, 19.266], [-5.666, 2.057, 19.79], [-10.58, 1.991, 20.548], [-3.166, 2.041, 20.912], [-5.055, 4.683, 21.479], [-1.9, 4.607, 21.472], [-8.226, 3.297, 21.645], [-8.262, 0.642, 21.666], [-11.209, 4.629, 21.701]]}}], "notes_on_the_results": {"notes": ["the search could add or remove atoms at the chemical potentials given, as if from a reservoir, and the interface energy includes what that gained; had the two crystals been their only source, with pure elements left over, the same cells would give 1.94 J/m², or less if those elements reacted in turn"]}, "run_times": ["structure search with the learned potential PET-MAD (187 atoms): 803 s on 16 vCPUs (AMD EPYC).", "r²SCAN relaxation in our DFT code (187 atoms): 293 s on 16 vCPUs (AMD EPYC).", "r²SCAN single point in our DFT code (187 atoms): 824 s on 16 vCPUs (Intel Xeon)."]}